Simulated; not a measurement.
{"formula": "GeBr2", "space_group": "Cmce", "property": "refractive index and optical absorption", "method": {"name": "r²SCAN+rVV10 by independent particles, moved to HSE06's gap, without excitons, local fields, phonons or spin–orbit coupling", "program": "dft", "known_error": "In our tests on 54 crystals with direct gaps over 1.2 eV, it missed the refractive index measured below the gap by 3% on average, while Abbe numbers were about a quarter too high, and absorption near the edge was often only half the measured."}, "notes": ["Local fields would lower the index and the absorption most for light polarised perpendicular to its layers. In our tests on four layered semiconductors, that index less the one within the layers was 0.2 to 0.6 too high, so a large birefringence may be half the real one, and a small one many times too small or of the wrong sign.", "The onsets share the error of HSE06's gap. In our tests on 31 oxides and halides of Zn, Cd, Ga, In, Ge, Sn or Sb, HSE06's gap was nearly always narrower than the measured one, by 0.55 eV on average.", "The remaining notes are on the crystal's structure and ground state.", "The gap of a halide in r²SCAN+rVV10 is typically 25 to 35% too narrow, by our tests."], "values": {"refractive_index_at_long_wavelengths": 2.42, "electronic_permittivity": 5.83, "refractive_index_at_589_nm": 2.57, "refractive_index_at_589_nm_by_polarisation": {"along a": 2.63, "along b": 2.59, "along c": 2.5}, "birefringence_at_long_wavelengths": 0.105, "birefringence_at_589_nm": 0.132, "abbe_number": 12, "onset_of_direct_absorption_at_1_per_μm_eV": 3.16, "onset_above_band_gap_eV": 0.31, "onset_of_direct_absorption_at_10_per_μm_eV": 3.69, "direct_absorption_at_589_nm_per_μm": 0, "efficiency_of_an_ideal_solar_cell_0.5_μm_thick_by_direct_absorption_percent": 3.2}, "structure": {"cell": {"a": 4.007, "b": 6.86, "c": 12.919}, "sites": [["Ge", "4a", 0, 0, 0], ["Br", "8f", 0, 0.1653, 0.3749]], "relaxed_in": "r²SCAN+rVV10", "starting_structure": "a guess, made by putting other elements into another crystal's structure, and relaxing or resizing it with learned potentials"}, "ground_state": {"method": "r²SCAN+rVV10", "program": "dft", "energy_above_hull_meV_per_atom": 20, "magnetic_order": "none"}, "notes_on_the_results": {"notes": ["Every transition is moved up by 0.51 eV, which makes the least direct gap 2.98 eV, as in HSE06. The band gap in HSE06 is 2.85 eV, and without phonons nothing is absorbed between the two.", "The transition across r²SCAN+rVV10's least direct gap, at Γ, is weak: its Kane energy 2|p|²/m is 0.81 eV, as a mean over polarisations (0.00 along a, 0.00 along b and 2.4 along c). The first transition at that point whose mean Kane energy is 1 eV or more lies 1.12 eV higher.", "Some polarisation reaches 1 per μm at 3.00 eV, and at 3.53 eV all of them do, a spread of 0.53 eV. By axis, it is first reached at 3.50 eV along a, 3.53 eV along b and 3.00 eV along c.", "Up to 10 eV, the mean ε₂, smoothed by 0.1 eV, has peaks of 14 at 5.7 eV and 1.6 at 8.2 eV.", "Sunlight (AM1.5G) offers 2.7 mA/cm² above the band gap of 2.85 eV, of which a film 500 nm thick on a mirror, with no reflection at its front, absorbs 1.4 by direct transitions. With only the radiative loss of a perfect absorber with that gap, a film's efficiency would be 3.2%.", "The remaining notes are on the crystal's structure and ground state.", "The crystal lies 20 meV per atom above another structure of this formula, one from the Materials Project in space group P2_1/c, whose strongest bonds, judged by their lengths, form chains."]}, "run_times": {"this_property": ["HSE06 single point with band energies (6 atoms, 60 k-points, bands at 4 k-points): 8 s on 16 vCPUs (Intel Xeon).", "r²SCAN+rVV10 single point with independent-particle optics (6 atoms, 96 k-points, 60 bands, k·p interpolation between the k-points): 38 s on 4 vCPUs (Intel Xeon).", "r²SCAN+rVV10 single point with independent-particle optics (6 atoms, 96 k-points, 1 k-point for the optics, 12 empty bands): 16 s on 4 vCPUs (Intel Xeon).", "Together these used 5.7 vCPU-minutes."]}}